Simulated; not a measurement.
{"formula": "Ba2HfSeS3", "space_group": "Immm", "property": "Bader charges", "method": {"name": "r²SCAN+rVV10, with Bader's analysis of the density", "program": "our DFT code", "known_error": "In our tests on over 100 crystals, our DFT code's and VASP's mean charges of an element differed by 0.01 e in the median, and by about 0.3 e at most, in perchlorates, where our DFT code's match a calculation with all the electrons."}, "notes": ["Sites are numbered by element in the order of the structure's list, and are given only where an element's atoms differ by 0.05 e or more.", "A Bader charge is not an oxidation state: in a salt it's usually smaller, and in an alloy it also counts how the atoms share the space.", "Our own script averages the atoms' charges, and gives any maximum of the density on a bond between two like atoms of a non-metal or metalloid to those atoms.", "The values leave out spin–orbit coupling."], "caution": "The crystal's structure or ground state is in some doubt; see the notes after the results.", "values": {"mean_charges_e": {"Ba": 1.52, "Hf": 2.2, "Se": -1.23, "S": -1.34}, "charges_of_unlike_sites_e": {"S1": -1.28, "S2": -1.36}, "mean_basin_volumes_Å3": {"Ba": 28.3, "Hf": 11.9, "Se": 29.0, "S": 33.8}}, "structure": {"cell": {"a": 4.929, "b": 5.123, "c": 15.747}, "sites": [["Ba", "4i", 0, 0, 0.3562], ["Hf", "2a", 0, 0, 0], ["Se", "2d", 0.5, 0, 0.5], ["S", "2b", 0, 0.5, 0.5], ["S", "4i", 0, 0, 0.1624]], "relaxed_in": "r²SCAN+rVV10", "starting_structure": "a calculated one from the Alexandria database"}, "ground_state": {"method": "r²SCAN+rVV10", "program": "our DFT code", "energy_above_hull_meV_per_atom": 79, "magnetic_order": "none"}, "notes_on_the_results": {"notes": ["The remaining notes are on the crystal's structure and ground state.", "At its size, the gap in r²SCAN+rVV10 is typically 20 to 40% too narrow, by our tests, and can be under half the real one."]}, "run_times": {"this_property": ["Our DFT code, r²SCAN+rVV10 single point with Bader charges (7 atoms, 240 k-points): 19 s on 4 vCPUs (AMD EPYC)."]}}